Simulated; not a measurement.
{"formula": "VMnRh6", "space_group": "P4/mmm", "property": "orbital make-up of the electronic states", "method": {"name": "r²SCAN, with Löwdin's projections of the states", "program": "our DFT code", "known_error": "In our tests on 61 crystals, our DFT code and VASP agreed within 0.05 eV on a centre and 1 point on a share nine times in ten, but another choice of orbitals often changes a share by 10 to 60% of itself, and typically moves a centre by 0.1 eV, or by 0.3 for an early metal's d and 0.7 for a metal's p."}, "notes": ["Our DFT code projects the states on free atoms' orbitals, made orthogonal by Löwdin's method, and our own script averages over energy, so counts and shares are approximate.", "A shell's centre is the mean energy of the middle 80% of its filled states, over all its element's atoms, and its marks are the means around their 10% and 90% points. Its count includes its share of the bonds, so a formally empty shell has one too.", "Energies are from the Fermi level, and states are counted down to −12 eV, or −17 for V 3d. A shell may have gaps between its marks, so its centre is a mean and needn't be a level. Weight in a distant band can pull a mark far out, and the centre too.", "Densities of states are of both spins, and are converged to about 5%, except beside narrow peaks and in dips. Those at the Fermi level are averaged over about 0.1 eV, so beside a steep edge they take in its tail.", "The rest of the states lies in shells that aren't named, such as most elements' outer s, or in no orbital, as between the atoms. Most metals' empty p shells aren't projected on, so their neighbours' counts and shares take in part of that weight.", "The remaining notes are on the crystal's structure and ground state.", "r²SCAN can give a metal moments that are too large, or that the real one lacks, and can choose the wrong order."], "caution": "The crystal's structure or ground state is in some doubt; see the notes after the results.", "values": {"filled_shells": {"V 3d": {"electrons_per_atom": 3.7, "centre_eV": -2.37, "lower_mark_eV": -5.1, "upper_mark_eV": -0.5}, "Mn 3d": {"electrons_per_atom": 5.5, "centre_eV": -2.84, "lower_mark_eV": -4.9, "upper_mark_eV": -0.8}, "Rh 4d": {"electrons_per_atom": 8.2, "centre_eV": -2.98, "lower_mark_eV": -5.2, "upper_mark_eV": -0.8}}, "states_at_the_fermi_level_per_eV_per_atom": 0.89, "mean_states_per_eV_per_atom_in_ranges_from_the_fermi_level": {"−1.5 to 0 eV": 1.27, "−0.3 to 0 eV": 0.89, "0 to 0.3 eV": 0.81, "0 to 1.5 eV": 0.98}, "shares_at_the_fermi_level_percent": {"Rh 4d": 68, "V 3d": 13, "Mn 3d": 7, "the rest": 12}, "states_at_the_fermi_level_per_eV_per_atom_of_its_element": {"V 3d": 0.92, "Mn 3d": 0.5, "Rh 4d": 0.8}}, "structure": {"cell": {"a": 3.787, "c": 7.579}, "sites": [["V", "1a", 0, 0, 0], ["Mn", "1b", 0, 0, 0.5], ["Rh", "1c", 0.5, 0.5, 0], ["Rh", "1d", 0.5, 0.5, 0.5], ["Rh", "4i", 0, 0.5, 0.2433]], "relaxed_in": "r²SCAN", "starting_structure": "a calculated one from the Alexandria database"}, "ground_state": {"method": "r²SCAN", "program": "our DFT code", "energy_above_hull_meV_per_atom": 0, "magnetic_order": "antiferromagnetic", "kind_of_order_is_decided_in_this_method": false}, "notes_on_the_results": {"notes": ["Within 1.5 eV of the Fermi level the density of states, per eV and atom and averaged over about 0.1 eV, is highest (1.57) at −1.15 eV. Within 1.5 eV of the Fermi level it is lowest (0.64) at +0.35 eV.", "The remaining notes are on the crystal's structure and ground state.", "The magnetic order is undecided, since the lowest states are too close to rank with confidence."]}, "run_times": {"this_property": ["Our DFT code, r²SCAN single point with density of states (16 atoms, 243 k-points, 1,445-point k-mesh for the density of states, spin-polarised): 47 s on 16 vCPUs (AMD EPYC)."]}}